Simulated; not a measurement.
{"formula": "ZrPd4Au7", "space_group": "P-1", "property": "Mössbauer parameters", "of": {"nucleus": "197Au"}, "method": {"name": "r²SCAN", "program": "dft", "known_error": "Those of linear gold(I) were 11 to 38% too small, and those of square-planar gold(III) up to 1.9 mm/s off, most of all where the measured one is near zero."}, "notes": ["Spin–orbit coupling is left out, which can move the gradients at and beside Au. In our tests it moved some heavy elements' by next to nothing, and Bi's in Bi₂Se₃ by over half."], "structure": {"cell": {"a": 5.79, "b": 6.376, "c": 6.464, "alpha": 95.61, "beta": 116.51, "gamma": 103.4}, "sites": [["Zr", "1a", 0, 0, 0], ["Pd", "2i", 0.2468, 0.3289, 0.8389], ["Pd", "2i", 0.4898, 0.3225, 0.3289], ["Au", "1d", 0.5, 0, 0], ["Au", "2i", 0.0017, 0.338, 0.335], ["Au", "2i", 0.2456, 0.9984, 0.4968], ["Au", "2i", 0.2597, 0.6628, 0.1695]], "relaxed_in": "r²SCAN", "starting_structure": "a calculated one from the Alexandria database"}, "values": {"sites": {"Au1": {"isomer_shift_mm_per_s": null, "quadrupole_splitting_mm_per_s": 2.09, "Vzz_1e21_V_per_m2": 19.0, "asymmetry": 0.48, "Vzz_axis": "towards a neighbouring Zr"}, "Au2": {"isomer_shift_mm_per_s": null, "quadrupole_splitting_mm_per_s": 1.37, "Vzz_1e21_V_per_m2": 12.9, "asymmetry": 0.1, "Vzz_axis": "along its bonds to Au and Zr"}, "Au3": {"isomer_shift_mm_per_s": null, "quadrupole_splitting_mm_per_s": 1.14, "Vzz_1e21_V_per_m2": 10.6, "asymmetry": 0.27, "Vzz_axis": "along its bonds to Au and Zr"}, "Au4": {"isomer_shift_mm_per_s": null, "quadrupole_splitting_mm_per_s": 0.77, "Vzz_1e21_V_per_m2": 7.12, "asymmetry": 0.3, "Vzz_axis": "along its bonds to Pd and Zr"}}}, "ground_state": {"method": "r²SCAN", "program": "dft", "energy_above_hull_meV_per_atom": 45, "magnetic_order": "none"}, "notes_on_the_results": {"notes": ["The parameters are for atoms at rest. Velocities are for the γ ray of 77.3 keV. The splitting has the sign of eQVzz, for the ground level's tabulated quadrupole moment Q of +547 mb (Stone, IAEA, INDC(NDS)-0833, 2021). A site's number counts its element's sites in the structure's order.", "At Au1 the isomer shift comes out as +2.05 mm/s.", "At Au2 the isomer shift comes out as +1.17 mm/s.", "At Au3 the isomer shift comes out as +0.51 mm/s.", "At Au4 the isomer shift comes out as +0.61 mm/s.", "By Löwdin's projections in the DFT code, Au1's d orbitals hold 9.68 electrons, and dxy + dx²−y² − (dxz + dyz)/2 − dz² is +0.08, with z along the axis of Vzz; Au2's d orbitals hold 9.71 electrons, and dxy + dx²−y² − (dxz + dyz)/2 − dz² is +0.05, with z along the axis of Vzz; Au3's d orbitals hold 9.72 electrons, and dxy + dx²−y² − (dxz + dyz)/2 − dz² is +0.06, with z along the axis of Vzz. These counts move charge from anions to cations, so they compare only between sites with like neighbours, and to about 0.03 electron. A positive imbalance makes Vzz more positive, but uneven p orbitals, which aren't counted, often outweigh it.", "The isomer shift is against a source in Pt, from the density at the nucleus by a straight line that is fitted to the measured shifts of 12 sites. It misses those by nearly a fifth of their range, so the shift isn't given as a value."]}, "run_times": {"this_property": ["r²SCAN single point with electric field gradients (12 atoms, 990 k-points): 2.2 min on 16 vCPUs (Intel Xeon).", "r²SCAN single point with electric field gradients on a coarser k-mesh as a check (12 atoms, 504 k-points): 33 s on 16 vCPUs (Intel Xeon).", "r²SCAN single point (12 atoms, 504 k-points): 42 s on 16 vCPUs (AMD EPYC).", "Together these used 56 vCPU-minutes."]}}